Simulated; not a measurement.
{"formula": "MgS2O6·6H2O", "space_group": "P-1", "property": "band gap", "method": {"name": "HSE06, without phonons or spin–orbit coupling, but for the values that name the coupling", "program": "dft", "known_error": "In our tests on crystals of molecules or rare-gas atoms, HSE06's gap was 2 to 4.6 eV narrower than our G₀W₀'s and 3.8 narrower than one measured band gap, though 0.3 above one edge of absorption."}, "notes": ["HSE06's band edges were sought on its k-mesh, at points where the ground state's bands lie at or near their edges, and where its own levels pointed to a narrower gap. So a place that symmetry doesn't fix is usually taken from those bands, and is only rough.", "Coordinates of k are in the reciprocal axes of the conventional cell."], "values": {"band_gap_eV": 7.3, "gap_type": "indirect", "valence_top_at": "zone-boundary point k = (0.5, 0.5, −0.5)", "conduction_bottom_at": "near k = (0.03, 0.13, −0.27)", "least_direct_gap_eV": 7.38, "least_direct_gap_at": "near k = (0.04, 0.16, −0.36)", "band_gap_with_spin_orbit_eV": 7.3}, "structure": {"cell": {"a": 6.362, "b": 6.75, "c": 6.672, "alpha": 101.43, "beta": 95.63, "gamma": 94.6}, "sites": [["Mg", "1a", 0, 0, 0], ["H", "2i", 0.0741, 0.4096, 0.1752], ["H", "2i", 0.1687, 0.6649, 0.8356], ["H", "2i", 0.1969, 0.8438, 0.3007], ["H", "2i", 0.1964, 0.0763, 0.3944], ["H", "2i", 0.3004, 0.1431, 0.8066], ["H", "2i", 0.4018, 0.1576, 0.0308], ["S", "2i", 0.4933, 0.4546, 0.6455], ["O", "2i", 0.0347, 0.7018, 0.8837], ["O", "2i", 0.1325, 0.9662, 0.2834], ["O", "2i", 0.2963, 0.0778, 0.9239], ["O", "2i", 0.2936, 0.5982, 0.2994], ["O", "2i", 0.3291, 0.2831, 0.6026], ["O", "2i", 0.4365, 0.6335, 0.7832]], "relaxed_in": "r²SCAN+rVV10", "starting_structure": "a measured one from the Crystallography Open Database"}, "ground_state": {"method": "r²SCAN+rVV10", "program": "dft", "energy_above_hull_meV_per_atom": 32, "band_gap_eV": 6.18, "magnetic_order": "none"}, "notes_on_the_results": {"notes": ["Spin–orbit coupling doesn't change the gap in r²SCAN on this structure, and so is taken not to change HSE06's."]}, "run_times": {"this_property": ["HSE06 single point with band energies (27 atoms, 3×3×3 k-mesh, bands at 9 k-points): 21 s on 16 vCPUs (AMD EPYC).", "r²SCAN single point (27 atoms, 36 k-points): 6 s on 4 vCPUs (AMD EPYC).", "r²SCAN single point (27 atoms, 144 k-points): 11 s on 16 vCPUs (AMD EPYC).", "r²SCAN single point with band energies, 3 runs (27 atoms, 36 k-points): from 7 s (bands at 38 k-points) to 14 s (bands at 151 k-points) on 16 vCPUs (AMD EPYC), summing to 28 s.", "r²SCAN+SOC single point with band energies (27 atoms, 36 k-points, with a search for the band edges over many further k-points): 14 s on 16 vCPUs (AMD EPYC).", "Together these used 20 vCPU-minutes.", "Of these, the runs added for a study of the band edges with spin–orbit coupling (methods run: r²SCAN, r²SCAN+SOC) used 15 vCPU-minutes.", "A calculation may also rest on runs that weren't added for it."]}}